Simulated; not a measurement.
{"formula": "TaPd9Sn2", "space_group": "P4/mmm", "property": "relaxed structure and formation energy", "method": {"name": "r²SCAN", "program": "dft", "known_error": "On alloys and other crystals with few anions or none in our tests, it missed measured formation enthalpies by 0.05 eV per atom and volumes by 1.5% on average. Its competing phases and elements may have used any of our builds. Put on one zero, their energies agreed within 0.13 meV per atom in nine of ten, but about one magnetic run in fifty ended in another state."}, "notes": ["A learned potential took the relaxation's first steps, and DFT finished it. No distortion of lower symmetry was looked for, except any that an order of spins or orbitals brings, so the crystal may be unstable against one.", "The values with spin–orbit coupling rest on a further run, with no atom moved. All the others leave it out.", "The hull is built from a list of measured and predicted phases of these elements, in the same method. Most of those were relaxed by a learned potential and then loosely by DFT, which in a few left the potential's cell as it was.", "In our tests the cohesive energies of 22 transition metals missed by 0.4 eV per atom on average, and a compound carries its elements' errors in proportion.", "The states at the Fermi level are averaged over about 0.1 eV.", "A label such as Pd1 counts that element's sites, in the structure's order.", "The formation energy is relative to bcc Ta, fcc Pd (ferromagnetic in r²SCAN, unlike the real metal; the moments lower that metal by about 10 meV per Pd atom) and grey Sn.", "Our list of phases has no other structure of this formula, so none was compared.", "r²SCAN puts grey tin, the reference for Sn, about 0.1 eV per atom too far below white tin, the metal (against the real difference in Mehl et al., arXiv:2010.07168). So a metal's formation energy can be about 0.1 eV too high for each Sn atom, as our fit to measured intermetallics also finds, with a wide scatter. That changes its energy above the hull only where elemental Sn is a competing phase."], "values": {"formation_energy_eV_per_atom": -0.497, "energy_above_hull_meV_per_atom": 3, "cohesive_energy_eV_per_atom": 4.78, "band_gap_eV": 0.0, "states_at_fermi_level_per_eV_per_atom": 0.26, "unenhanced_sommerfeld_coefficient_mJ_per_K2_per_mol_of_atoms": 0.62, "density_g_per_cm3": 12.09, "volume_Å3_per_atom": 15.75, "magnetic_order": "none", "formation_energy_with_spin_orbit_eV_per_atom": -0.494, "band_gap_with_spin_orbit_eV": 0.0, "states_at_fermi_level_with_spin_orbit_per_eV_per_atom": 0.27, "dimensions_of_bonding": 3, "is_polar": false, "nearest_neighbours_Å": {"Pd–Pd": 2.74, "Ta–Pd": 2.74, "Pd–Sn": 2.8}, "neighbours": {"Ta": "12 Pd (8 at 2.74 and 4 at 2.81 Å) [cuboctahedron]", "Pd1": "8 Pd at 2.74 Å and 4 Ta at 2.81 Å [cuboctahedron]", "Pd2": "4 Sn at 2.80 Å and 8 Pd (4 at 2.81 and 4 at 2.86 Å) [cuboctahedron]", "Pd3": "4 Sn at 2.81 Å and 8 Pd (4 at 2.85 and 4 at 2.86 Å) [cuboctahedron]", "Pd4": "2 Ta at 2.74 Å, 8 Pd (2 at 2.74, 4 at 2.81 and 2 at 2.85 Å) and 2 Sn at 2.91 Å [cuboctahedron]", "Sn": "12 Pd (4 at 2.80, 4 at 2.81 and 4 at 2.91 Å) [cuboctahedron]"}, "shortest_distances_of_other_pairs_Å": {"Sn–Sn": 3.95, "Ta–Ta": 3.97}, "lowest_mixture_of_other_formulas": [{"formula": "TaPd15Sn4", "space_group": "P4/mmm", "share_of_atoms": 0.833, "formation_energy_eV_per_atom": -0.503, "structure_is_from": "Alexandria"}, {"formula": "TaPd3", "space_group": "I4/mmm", "share_of_atoms": 0.167, "formation_energy_eV_per_atom": -0.481, "structure_is_from": "the Materials Project"}], "energy_above_that_mixture_meV_per_atom": 3}, "structure": {"cell": {"a": 3.972, "c": 11.98}, "sites": [["Ta", "1a", 0, 0, 0], ["Pd", "1c", 0.5, 0.5, 0], ["Pd", "2e", 0, 0.5, 0.5], ["Pd", "2h", 0.5, 0.5, 0.3287], ["Pd", "4i", 0, 0.5, 0.1578], ["Sn", "2g", 0, 0, 0.3353]], "relaxed_in": "r²SCAN", "before_relaxation": {"source": "a calculated one from the Alexandria database", "space_group": "P4/mmm", "cell": {"a": 4.007, "c": 12.108}, "sites": [["Ta", "1a", 0, 0, 0], ["Pd", "1c", 0.5, 0.5, 0], ["Pd", "2e", 0, 0.5, 0.5], ["Pd", "2h", 0.5, 0.5, 0.3283], ["Pd", "4i", 0, 0.5, 0.1576], ["Sn", "2g", 0, 0, 0.3356]]}}, "notes_on_the_results": {"notes": ["The relaxed crystal is itself among the listed phases, one from Alexandria.", "No lower state came from starting with parallel spins."]}, "run_times": {"relaxation_and_ground_state": ["The learned potential PET-MAD, first guess at the structure, which DFT may not use (12 atoms): 11 s on 4 vCPUs (Intel Xeon).", "r²SCAN single point, 5 runs (12 atoms): from 7 s (243 k-points, light settings) to 46 s (486 k-points) on 4 vCPUs, summing to 96 s.", "r²SCAN relaxation (12 atoms, 196 k-points, 5 steps): 32 s on 4 vCPUs (Intel Xeon Platinum 8488C).", "r²SCAN single point with band energies (12 atoms, 256 k-points, bands at 126 k-points): 13 s on 16 vCPUs (AMD EPYC).", "r²SCAN single point with density of states (12 atoms, 150 k-points, 1,200-point k-mesh for the density of states): 46 s on 4 vCPUs (AMD EPYC).", "r²SCAN+SOC single point with density of states (12 atoms, 150 k-points, 1,200-point k-mesh for the density of states): 2.8 min on 4 vCPUs (AMD EPYC).", "Together these used 27 vCPU-minutes."]}}